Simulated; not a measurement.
{"formula": "Sc3RuAl3Si2", "space_group": "P-62m", "property": "plasma frequency and Fermi velocity", "method": {"name": "r²SCAN", "program": "The DFT code and BoltzTraP2 26.3.1", "known_error": "In our tests on 28 metals, its plasma frequencies missed the measured ones by 13% in the median and were mostly too high, most of all in the magnets Fe and FeSn, at 1.7 and 2.6 times the measured."}, "notes": ["BoltzTraP2 interpolated the bands from 126 irreducible k-points. The sums over the Fermi surface are at 300 K, without spin–orbit coupling. The plasma frequency is Drude's, unscreened. All electrons are taken to have one mean free path λ, which isn't calculated. Correlations that make electrons heavier are left out."], "values": {"plasma_frequency_eV": 2.17, "rms_fermi_velocity_1e5_m_per_s": 3.72, "resistivity_times_mean_free_path_1e-16_ohm_m2": 39.3, "lowest_plasma_frequency_eV": 1.93, "highest_plasma_frequency_eV": 2.59, "resistivity_times_mean_free_path_along_best_axis_1e-16_ohm_m2": 27.7, "resistivity_times_mean_free_path_along_worst_axis_1e-16_ohm_m2": 49.7}, "structure": {"cell": {"a": 6.589, "c": 4.081}, "sites": [["Sc", "3f", 0.4233, 0, 0], ["Ru", "1a", 0, 0, 0], ["Al", "3g", 0.7629, 0, 0.5], ["Si", "2d", "1/3", "2/3", 0.5]], "relaxed_in": "r²SCAN", "starting_structure": "a calculated one from the Alexandria database"}, "ground_state": {"method": "r²SCAN", "program": "dft", "energy_above_hull_meV_per_atom": 0, "magnetic_order": "none"}, "notes_on_the_results": {"notes": ["The plasma frequency is 1.93 eV in the ab plane and 2.59 along c, with a root mean square of 2.17. On their own k-mesh, these sums have 0.22 states per eV and atom at the Fermi level.", "The resistivity times λ is 49.7 × 10⁻¹⁶ Ω m² in the ab plane and 27.7 along c, with a harmonic mean of 39.3."]}, "run_times": {"this_property": ["r²SCAN single point with band energies, 2 runs (9 atoms, 360 k-points): 20 s (bands at 56 k-points) and 36 s (bands at 126 k-points) on 4 vCPUs (AMD EPYC).", "r²SCAN single point with band energies (9 atoms, 360 k-points, bands at 320 k-points): 13 s on 16 vCPUs (AMD EPYC).", "BoltzTraP2, band interpolation and Boltzmann transport, 2 runs (9 atoms, 5 bands): 3 s (56 irreducible k-points) and 3 s (126 irreducible k-points) on 4 vCPUs (Intel Xeon).", "Together these used 7.6 vCPU-minutes."]}}